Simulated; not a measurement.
{"formula": "Li3TbAs2", "space_group": "P-3m1", "property": "Bader charges", "method": {"name": "r²SCAN, with Bader's analysis of the density", "program": "our DFT code", "known_error": "In our tests on ten compounds of lanthanides with 4f in the core, our DFT code's charge on the lanthanide was 0.03 to 0.08 e higher than VASP's, and no other element's differed by more."}, "notes": ["A Bader charge is not an oxidation state: in a salt it's usually smaller, and in an alloy it also counts how the atoms share the space.", "Our own script averages the atoms' charges, and gives any maximum of the density on a bond between two like atoms of a non-metal or metalloid to those atoms.", "The remaining notes are on the crystal's structure and ground state.", "Tb is calculated as trivalent, with its 4f electrons held in the core, so their moment and levels are left out. Its PAW file is pslibrary's, regenerated with an added f projector that was set by agreement with VASP."], "caution": "The crystal's structure or ground state is in some doubt; see the notes after the results.", "structure": {"cell": {"a": 4.225, "c": 6.792}, "sites": [["Li", "1a", 0, 0, 0], ["Li", "2d", "1/3", "2/3", 0.1463], ["Tb", "1b", 0, 0, 0.5], ["As", "2d", "1/3", "2/3", 0.7516]], "relaxed_in": "r²SCAN", "starting_structure": "a calculated one, made by putting other elements into a structure from the Materials Project or the Crystallography Open Database and relaxing it with the learned potential PET-OMat"}, "values": {"mean_charges_e": {"Li": 0.85, "Tb": 1.73, "As": -2.14}, "mean_basin_volumes_Å3": {"Li": 3.5, "Tb": 17.8, "As": 38.3}}, "ground_state": {"method": "r²SCAN", "program": "our DFT code", "energy_above_hull_meV_per_atom": 0, "magnetic_order_without_4f_moments": "none"}, "notes_on_the_results": {"notes": ["The remaining notes are on the crystal's structure and ground state.", "In r²SCAN, a gap as narrow as this crystal's is often half the real one, or less."]}, "run_times": {"this_property": ["Our DFT code, r²SCAN single point with Bader charges (6 atoms, 450 k-points): 16 s on 4 vCPUs (Intel Xeon)."]}}